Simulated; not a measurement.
{"formula": "SrIrO3", "space_group": "Pnma", "property": "dilute substitutional solute", "of": {"solute": "Bi"}, "method": {"name": "r²SCAN supercell, relaxed in a fixed cell and corrected for its strain", "program": "dft", "known_error": "In pure non-magnetic metals, plain r²SCAN missed 22 measured heats of solution by 0.13 eV on average and up to 0.5, 32 changes of volume by 0.6 Å³ and up to 3.8, with transition metals' the worst, and 18 bindings with a vacancy by 0.07 eV and up to 0.2, and all three heats at saturation were 0.3 to 0.7 eV too high; no compound was checked; no magnet was checked in this functional."}, "notes": ["One atom of Bi took the place of one of Sr or Ir or O in a ferromagnetic supercell of 80 atoms that repeats every 11.2 Å, and the atoms were relaxed in the fixed cell. Each of four unlike sites was calculated.", "An element's sites are numbered in the order in which the structure lists them.", "The values leave out spin–orbit coupling.", "The remaining notes are on the crystal's structure and ground state.", "A real form can lie above another if it is made at high pressure or temperature. DFT can also misrank two forms, as r²SCAN puts rutile above anatase, and hcp Co above bcc.", "Without a U, r²SCAN can turn an insulating oxide or halide with moments into a metal.", "r²SCAN can give a metal moments that are too large, or that the real one lacks, and can choose the wrong order."], "caution": "The crystal's structure or ground state is in some doubt; see the notes after the results.", "values": {"replaces": "Sr", "heat_of_solution_from_its_element_eV": -0.58, "chemical_potential_of_the_replaced_atom_for_that_heat_from_its_element_eV": -4.9, "heat_of_solution_at_saturation_eV": 0.62, "change_of_volume_Å3_per_solute_atom": 0.8}, "structure": {"cell": {"a": 5.594, "b": 7.883, "c": 5.581}, "sites": [["Sr", "4c", 0.0381, 0.25, 0.4932], ["Ir", "4a", 0, 0, 0], ["O", "4c", 0.4874, 0.25, 0.5751], ["O", "8d", 0.208, 0.5385, 0.7078]], "relaxed_in": "r²SCAN", "starting_structure": "a calculated one from the Materials Project"}, "ground_state": {"method": "r²SCAN", "program": "dft", "energy_above_hull_meV_per_atom": 50, "magnetic_order": "ferromagnetic"}, "notes_on_the_results": {"notes": ["Its heat of solution on Sr is −0.58 eV, counted from rhombohedral Bi (space group R-3m), so dissolving it gives off heat. By these energies the host lies above a mixture of other phases, and so can't grow in equilibrium. The conditions that those would set stand in for its growth, with a chemical potential, counted from the element at 0 K, of −4.90 eV for Sr. The heat would be −0.47 eV on Ir, 6.22 eV on O1 and 6.58 eV on O2. At saturation the heat on Sr is 0.62 eV, with chemical potentials, counted from the elements at 0 K, of −1.19 eV for Bi and −4.90 eV for Sr, in equilibrium with elemental Ir, solid IrO₂ from the Materials Project, solid Sr₅Ir₃O₁₂ (structure by analogy) and solid SrBi₂O₄ from the Materials Project. That heat depends on how stable solid Sr₅Ir₃O₁₂ really is, for which only a predicted structure was used. The higher the heat at saturation, the less dissolves. The host lies 39 meV per atom above its competing phases of other formulas, and is taken as level with them for the chemical potentials, which is a convention: setting them by the host and some of those phases could move a heat by many times that much.", "With the Bi on Sr, relaxing moves the nearest atoms: 8 O by 0.06 to 0.20 Å inwards. The Bi ends 0.09 Å off the site, and as nearest neighbours has 8 O at 2.34 to 2.59 Å. By the cell's stress and the host's bulk modulus, each atom of Bi would swell the crystal by 0.8 Å³, or 7% of a mean atom's volume. The Bi has next to no moment. It changes the crystal's net moment by −2.28 μB.", "On Ir the Bi would change the volume by +14.7 Å³, and has 6 O at 2.17 Å. On O1 it would change the volume by +24.8 Å³, ends 0.91 Å off the site, and has 6 O at 2.49 to 2.91 Å, 2 Ir at 2.51 Å and 1 Sr at 2.72 Å. On O2 it would change the volume by +23.9 Å³, and has 2 O at 2.33 to 2.64 Å and 2 Ir at 2.41 Å.", "No site between the atoms was calculated. Each cell was relaxed again after the Bi had been pushed 0.3 Å off its place, so that no symmetry could hold it. That gained no more than 0.02 eV. A lower form may still have been missed. Zero-point motion and the entropy of vibrations are left out.", "The remaining notes are on the crystal's structure and ground state.", "The crystal lies 50 meV per atom above another structure of this formula, one built by analogy with a form of CaIrO₃, in space group Cmcm.", "The moments vanish in a run with spin–orbit coupling, so the magnetic order that is given may exist only without it."]}, "run_times": {"this_property": ["Choice of a supercell: 2 s on 16 vCPUs (AMD EPYC).", "r²SCAN single point (20 atoms, 576 k-points, spin-polarised): 1.7 min on 4 vCPUs (Intel Xeon 6975P-C).", "r²SCAN single point, 5 runs (spin-polarised): from 33 s (20 atoms, 576 k-points) to 8.9 min (80 atoms, 144 k-points) on 16 vCPUs (AMD EPYC), summing to 23 min.", "r²SCAN single point (80 atoms, 144 k-points, spin-polarised): 7.2 min on 32 vCPUs (AMD EPYC).", "r²SCAN relaxation in a fixed cell, 12 runs (80 atoms, 16 k-points, spin-polarised): from 69 s (4 steps) to 4.3 min (16 steps) on 16 vCPUs, summing to 29 min.", "Together these used 18 vCPU-hours.", "Its runs, timed or not, include those on the perfect crystal, but not any shared ones behind its elements' energies and its competing phases."]}}